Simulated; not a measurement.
{"formula": "Ca2Ag3AsO6", "space_group": "C2/m", "property": "band gap", "method": {"name": "HSE06, without phonons or spin–orbit coupling, but for the values that name the coupling", "program": "dft", "known_error": "In our tests on 80 compounds of Cu or Ag, HSE06 missed the measured gap by 0.35 eV on average, and was usually too narrow."}, "notes": ["Coordinates of k are in the reciprocal axes of the conventional cell."], "structure": {"cell": {"a": 5.698, "b": 9.957, "c": 6.441, "beta": 108.19}, "sites": [["Ag", "2a", 0, 0, 0], ["Ag", "4g", 0, 0.3586, 0], ["Ca", "4h", 0, 0.1669, 0.5], ["As", "2d", 0, 0.5, 0.5], ["O", "4i", 0.1678, 0, 0.3358], ["O", "8j", 0.078, 0.3629, 0.336]], "relaxed_in": "r²SCAN", "starting_structure": "a calculated one from the Alexandria database"}, "values": {"band_gap_eV": 2.28, "gap_type": "indirect", "valence_top_at": "zone-boundary point k = (0, 0, 0.5)", "conduction_bottom_at": "Γ", "least_direct_gap_eV": 2.4, "least_direct_gap_at": "Γ", "band_gap_with_spin_orbit_eV": 2.28}, "ground_state": {"method": "r²SCAN", "program": "dft", "energy_above_hull_meV_per_atom": 62, "band_gap_eV": 1.38, "magnetic_order": "none"}, "notes_on_the_results": {"notes": ["Spin–orbit coupling doesn't change the gap in r²SCAN on this structure, and so is taken not to change HSE06's."]}, "run_times": {"this_property": ["HSE06 single point with band energies (12 atoms, 100 k-points, bands at 4 k-points): 24 s on 16 vCPUs (AMD EPYC).", "r²SCAN+SOC single point with band energies (12 atoms, 4×4×4 k-mesh, with a search for the band edges over many further k-points): 17 s on 16 vCPUs (AMD EPYC).", "Together these used 11 vCPU-minutes.", "Of these, the runs added for a study of the band edges with spin–orbit coupling (methods run: r²SCAN+SOC) used 4.5 vCPU-minutes.", "A calculation may also rest on runs that weren't added for it."]}}